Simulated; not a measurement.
{"formula": "BaCa6O(PO4)4", "space_group": "R-3m", "property": "band gap", "method": {"name": "HSE06, without phonons or spin–orbit coupling, but for the values that name the coupling", "program": "dft"}, "notes": ["Coordinates of k are in the reciprocal axes of the conventional cell.", "The remaining notes are on the crystal's structure and ground state.", "A measured crystal that otherwise matches it is reported with a distortion to a lower symmetry, which the calculated one lacks."], "values": {"band_gap_eV": 6.06, "gap_type": "direct", "valence_top_at": "Γ", "conduction_bottom_at": "Γ", "least_direct_gap_eV": 6.06, "band_gap_with_spin_orbit_eV": 6.05}, "structure": {"cell": {"a": 7.095, "c": 25.053}, "sites": [["Ba", "3a", 0, 0, 0], ["Ca", "18h", 0.1553, 0.8447, 0.4361], ["P", "6c", 0, 0, 0.1334], ["P", "6c", 0, 0, 0.317], ["O", "3b", 0, 0, 0.5], ["O", "6c", 0, 0, 0.1951], ["O", "6c", 0, 0, 0.3792], ["O", "18h", 0.1173, 0.8827, 0.7048], ["O", "18h", 0.1187, 0.8813, 0.1146]], "relaxed_in": "r²SCAN", "starting_structure": "a calculated one from the Open Quantum Materials Database"}, "ground_state": {"method": "r²SCAN", "program": "dft", "energy_above_hull_meV_per_atom": 0, "band_gap_eV": 5.0, "magnetic_order": "none"}, "notes_on_the_results": {"notes": ["The valence bands are as high at the zone-boundary point k = (0, 0.5, 1), to within 0.01 eV.", "The gap with spin–orbit coupling is HSE06's, less the 0.01 eV that the coupling takes from the gap in r²SCAN on this structure."], "on_the_method": {"known_error": "In our tests on 19 crystals other than halides to which it gave over 6 eV, HSE06 missed the measured gap, mostly an edge of absorption, by 0.65 eV on average, and was usually too narrow."}}, "run_times": {"this_property": ["HSE06 single point with band energies (28 atoms, 16 k-points, bands at 2 k-points): 23 s on 16 vCPUs (AMD EPYC).", "r²SCAN+SOC single point with band energies (28 atoms, 25 k-points, with a search for the band edges over many further k-points): 25 s on 16 vCPUs (AMD EPYC).", "Together these used 13 vCPU-minutes.", "Of these, the runs added for a study of the band edges with spin–orbit coupling (methods run: r²SCAN+SOC) used 6.7 vCPU-minutes.", "A calculation may also rest on runs that weren't added for it."]}}